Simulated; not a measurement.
{"title": "SiH₃* → SiH₂* + H*, at two neighbouring top atoms (C–SiH₃ and bare C) on otherwise H-covered diamond(111)", "sort": "decomposition of an adsorbed fragment", "process": "epitaxy on diamond from the vapour, or its doping, pretreatment or contamination", "equation": "SiH₃* → SiH₂* + H*", "surface": "H-covered diamond(111): unreconstructed. Each dangling bond bears H, except at the reacting site. The site is two neighbouring top atoms (C and C), of which the first bears SiH₃ and the second nothing. What it costs to uncover a site isn't counted. In the equation, * marks a group on the surface.", "series": [{"series": "decomposition of an adsorbed fragment, as the reaction changes (crystal: diamond; face: (111); cover of the other sites: H; site: two neighbouring top atoms; other atom's group: nothing)", "what_changes": "the reaction", "here": "SiH₃* → SiH₂* + H*, at two neighbouring top atoms (C–SiH₃ and bare C)"}, {"series": "decomposition of an adsorbed fragment, as the face changes (reaction: SiH₃* → SiH₂* + H*; crystal: diamond; cover of the other sites: H; other atom's group: nothing)", "what_changes": "the face", "here": "(111), at two neighbouring top atoms (C–SiH₃ and bare C)"}], "method": {"slab": "The slab has 6 atomic layers, and was built at the bulk's r²SCAN+rVV10 lattice constants. Its lowest two layers are held, as is the underside's ending of H. The top's reconstruction and cover were chosen, and weren't tested against others. For this record DFT relaxed all but the 48 held atoms of the slab's 130 (SiC₉₆H₃₃), in a periodic cell of 10.06 by 10.06 Å at 120° (0.88 nm²) that is 20 Å high. Any DFT that went into making the slab beforehand, as for its lattice constants, was done in our DFT code, another plane-wave PAW code.", "dft": "Plane-wave PAW DFT in VASP 6.6.1, with a cutoff of 500 eV, a 2×2 mesh of k-points shifted from Γ by 0.5 and 0.5 of a step, Gaussian smearing of 0.02 eV and a dipole correction. The PAW datasets are VASP's C_GW_new, H_GW and Si, whose projectors are applied in real space on slabs. Structures were converged on r²SCAN+rVV10's own forces, to 0.03 eV/Å unless a doubt says otherwise, by our optimiser, in which a learned potential only chooses the next point. Each energy is then a single point from a fresh start, with its total moment held at a whole number. Where a closed shell on a slab had orbitals that polarise easily, or a narrow gap, a start with opposed moments was tried too, and a triplet if that won, if the gap was narrow or, in r²SCAN+rVV10, if one atom had filled and empty levels close together. A molecule with a small gap was tried at other total moments. Other methods began from r²SCAN+rVV10's moments, and on a slab kept an open shell's total. The lowest state is given, and that search can miss a lower one. The values in HSE06-D3(BJ), rev-vdW-DF2 and RPBE are such single points on r²SCAN+rVV10's structures, and not those methods' own minima or saddles. RPBE has no dispersion term, so can put a state that dispersion binds, as it does a large adsorbed molecule, far too high. Short launches in RPBE start each run, seed its spins, and print the charges of r²SCAN+rVV10's orbitals, which they then hold still. Their energies and forces, of which VASP can warn, aren't used.", "search": "Paths were searched with the potential PET-MAD (PET-MAD-S 1.6, learned from r²SCAN without spin), with D3(BJ) added. From 1 choice of reacting atoms it relaxed 95 poses with the bonds half made, tried to climb from 1 of them to saddles, and drove the bonds from 10 other starts, and found 10 paths, repeats included. One of the lowest paths was then tried in DFT. Each saddle has a negative curvature in DFT, and was followed down on both sides. A lower path, or another reaction altogether, may exist.", "clusters": "A value “on a cluster” is the slab's in HSE06-D3(BJ), plus the named method's less HSE06-D3(BJ)'s on C5H13Si, which is cut from each structure around the reacting atoms, with H on its 10 cut bonds. A gas is its own cluster. Those runs are PySCF's, all-electron and scalar-relativistic (X2C), with density fitting and no counterpoise correction. The functionals are in x2c-TZVPPall with added diffuse functions, and the VV10 and rVV10 terms are evaluated on densities that were converged without them. CCSD(T) is on restricted Hartree–Fock orbitals in x2c-TZVPPall, with a frozen core, and without the empty natural orbitals that MP2 and HSE06 hardly fill. MP2 adds those orbitals and the step to x2c-QZVPPall with diffuse functions, without extrapolating. Whatever the cluster leaves out, such as most of a molecule's binding by dispersion, stays the hybrid's. As a test of the cut, the change from r²SCAN+rVV10 to HSE06-D3(BJ) in the barrier differs by 0.02 eV between cluster and slab, or 3% of that value. In six other cases, ωB97M-V's values on a cluster lay a mean 0.07 eV (6%) from its values on the whole slab in our DFT code, mostly binding more, and 0.19 eV (25%) for one adsorption.", "zero_point_terms": "They are harmonic, from the vibrations of 9 atoms at and around the reacting bonds, with all the others held. Each is for r²SCAN+rVV10's own states, and needn't suit a method whose value is between others. DFT's are from central differences of 0.03 Å, which soften the turning of an X–H, so that a free H₂'s or HF's reads up to about 200i cm⁻¹. "}, "known_errors": ["This sort of step missed our check against measurements. Against a barrier that we estimated from the measured lifetime of SiH₃ on Si(001) and an assumed prefactor, with zero-point terms added and the lowest of our mechanisms, r²SCAN+rVV10 was 0.34 eV too low (36% of its size). On the same structures the error was 0.34 eV (37%) in HSE06-D3(BJ), 0.53 eV (56%) in rev-vdW-DF2, 0.40 eV (43%) in RPBE. These checks, and any counts of repeated searches, are from calculations in our DFT code, another code. On our DFT code's structures for 81 cases, VASP's barriers and energies differed from that code's by a mean 0.016 eV in r²SCAN+rVV10 (1.4% of their mean size), by 0.009 eV or less in HSE06-D3(BJ) and RPBE (under 1%), and by 0.031 eV in rev-vdW-DF2 (3%). In the 38 quickest of 64 cases that were repeated whole, r²SCAN+rVV10's values differed by a median 0.013 eV (1%). But three of those searches ended with another path or site, and had values up to fourfold, or 1.5 eV, apart.", "In 94 random steps of this kind, a second search with two to four times the tries found a path more than 0.1 eV lower, or one with no barrier, in 6, where barriers averaged 1.0 eV. Six slower ones hadn't ended, and neither search can find a mechanism that wasn't among its routes.", "In our DFT code, a finer k-mesh moved barriers and reaction energies by under 0.01 eV on average (under 1%), and by 0.17 eV at most.", "Energies are electronic ones, extrapolated to no smearing, with no zero-point, thermal or entropy terms and no spin–orbit coupling. They hold for this slab and coverage, and the slab's size wasn't varied for this case."], "reacting_bonds": {"site_and_mechanism": "the group's H moves to a surface C atom that is two bonds from its site", "bonds_to_form": ["H130–C1"], "bonds_to_break": ["Si127–H130"]}, "outcome": "One saddle was found on the path.", "values": [{"quantity": "barrier", "definition": "The energy of the saddle less that of the surface before the step.", "eV": {"r²SCAN+rVV10": 0.5, "CCSD(T) on a cluster": 0.63, "HSE06-D3(BJ)": 0.52, "rev-vdW-DF2": 0.39, "RPBE": 0.47, "ωB97M-V on a cluster": 0.65}, "agreement": "The slab's 3 methods with dispersion span 0.13 eV, or 26% of r²SCAN+rVV10's value.", "zero_point_term_to_add_eV": {"r²SCAN+rVV10": -0.07}}, {"quantity": "reverse barrier", "definition": "The energy of the saddle less that of the path's end.", "eV": {"r²SCAN+rVV10": 0.9, "CCSD(T) on a cluster": 1.14, "HSE06-D3(BJ)": 1.03, "rev-vdW-DF2": 0.86, "RPBE": 0.87, "ωB97M-V on a cluster": 1.11}, "agreement": "The slab's 3 methods with dispersion span 0.17 eV, or 19% of r²SCAN+rVV10's value.", "zero_point_term_to_add_eV": {"r²SCAN+rVV10": -0.15}}, {"quantity": "reaction energy", "definition": "The energy of the path's end less that of the surface before the step. It's negative where the step releases energy. The product is the minimum in which this path ends, and may not be the lowest.", "eV": {"r²SCAN+rVV10": -0.4, "CCSD(T) on a cluster": -0.51, "HSE06-D3(BJ)": -0.51, "rev-vdW-DF2": -0.47, "RPBE": -0.4, "ωB97M-V on a cluster": -0.45}, "agreement": "The slab's 3 methods with dispersion agree on the sign, and span 0.11 eV, or 27% of r²SCAN+rVV10's value. RPBE, without dispersion, has the same sign as r²SCAN+rVV10.", "zero_point_term_to_add_eV": {"r²SCAN+rVV10": 0.08}}], "rate_constants": {"about": "log₁₀ of rates in s⁻¹ over one saddle at one site, by harmonic transition-state theory. Each takes its method's energies, and r²SCAN+rVV10's quantum vibrations of the atoms that the zero-point terms cover, with those under 50 cm⁻¹ raised to that. The spread is that of the methods with dispersion. It isn't the whole error, since tunnelling, other paths, anharmonic motion and the other atoms' entropy are left out. None is given where a barrier is too low for the theory, or from a molecule that the method binds by under 3kT. They haven't been checked against measurements, and aren't rates of growth or etching.", "tables": [{"of": "From the surface before the step over the saddle.", "rates": [{"celsius": 700, "log10_per_second": {"r²SCAN+rVV10": 10.5, "CCSD(T) on a cluster": 9.8, "HSE06-D3(BJ)": 10.4, "rev-vdW-DF2": 11.1, "RPBE": 10.6, "ωB97M-V on a cluster": 9.7}, "spread_in_decades": 1.4}, {"celsius": 900, "log10_per_second": {"r²SCAN+rVV10": 10.9, "CCSD(T) on a cluster": 10.3, "HSE06-D3(BJ)": 10.8, "rev-vdW-DF2": 11.4, "RPBE": 11.0, "ωB97M-V on a cluster": 10.2}, "spread_in_decades": 1.2}, {"celsius": 1100, "log10_per_second": {"r²SCAN+rVV10": 11.2, "CCSD(T) on a cluster": 10.7, "HSE06-D3(BJ)": 11.1, "rev-vdW-DF2": 11.6, "RPBE": 11.3, "ωB97M-V on a cluster": 10.6}, "spread_in_decades": 1.0}]}, {"of": "Backwards from the path's end over the saddle.", "rates": [{"celsius": 700, "log10_per_second": {"r²SCAN+rVV10": 8.9, "CCSD(T) on a cluster": 7.7, "HSE06-D3(BJ)": 8.3, "rev-vdW-DF2": 9.2, "RPBE": 9.1, "ωB97M-V on a cluster": 7.9}, "spread_in_decades": 1.5}, {"celsius": 900, "log10_per_second": {"r²SCAN+rVV10": 9.7, "CCSD(T) on a cluster": 8.6, "HSE06-D3(BJ)": 9.1, "rev-vdW-DF2": 9.9, "RPBE": 9.8, "ωB97M-V on a cluster": 8.8}, "spread_in_decades": 1.3}, {"celsius": 1100, "log10_per_second": {"r²SCAN+rVV10": 10.2, "CCSD(T) on a cluster": 9.3, "HSE06-D3(BJ)": 9.7, "rev-vdW-DF2": 10.3, "RPBE": 10.3, "ωB97M-V on a cluster": 9.4}, "spread_in_decades": 1.0}]}]}, "notes": ["HSE06-D3(BJ)'s exact exchange is on VASP's coarser grid (PRECFOCK = Fast). "], "states": {"about": "All of these are r²SCAN+rVV10's, unless a key names another method. An atom's number is its place in the cell, and a bonded neighbour is any atom within about 1.3 times the sum of the covalent radii, which at a saddle can be a mere contact. Energies count from the surface before the step, with any arriving gas far away. An imaginary wavenumber is from DFT's curvature along a direction that the optimiser's model gave, so its size is roughly a lower limit. Stiff vibrations are the harmonic ones above 1300 cm⁻¹, of the atoms around the reacting bonds alone. An atom's moment is that within its Voronoi cell. A slab's gap and edges are those of the whole thin slab at its k-points, surface states and underside included, so they aren't the material's own. Those points omit Γ, so they can overstate even the slab's gap, and serve only to compare states. The dipole is the whole cell's, and is positive where its positive end is on top. Bader's charges are from VASP's smooth valence density, in basins that critic2 found, and in tests lay up to 0.23 e from those of our DFT code (about 6% of Si's, and 10% of H's). ", "in_order": [{"state": "the surface before the step", "is": "a minimum", "energy_eV": 0.0, "lengths_Å": {"H130–C1": 2.75, "Si127–H130": 1.48}, "stiff_vibrations_per_cm": [2201, 2209, 2210], "bonded_neighbours_Å": {"C1": "C29 1.49, C18 1.50, C17 1.50", "Si127": "H129 1.48, H130 1.48, H128 1.49, C6 1.95", "H130": "Si127 1.48"}, "bader_charges_e": {"C1": -0.08, "Si127": 2.58, "H130": -0.65}, "moments_muB": {"cell": 1.0, "C1": 0.7}, "gap_eV": {"r²SCAN+rVV10": 2.26, "HSE06-D3(BJ)": 2.97}, "band_edges_from_the_vacuum_eV": {"r²SCAN+rVV10": {"highest_filled": -4.31, "lowest_empty": -2.05}, "HSE06-D3(BJ)": {"highest_filled": -4.69, "lowest_empty": -1.72}}, "dipole_e_Å": -0.25}, {"state": "the path's start", "is": "a minimum", "energy_eV": 0.0, "lengths_Å": {"H130–C1": 2.76, "Si127–H130": 1.48}}, {"state": "the saddle", "is": "a saddle", "energy_eV": 0.5, "lengths_Å": {"H130–C1": 1.58, "Si127–H130": 1.68}, "angles_deg": {"Si127–H130–C1": 124}, "imaginary_wavenumber_per_cm": 1351, "stiff_vibrations_per_cm": [1416, 2173, 2186], "bonded_neighbours_Å": {"C1": "C18 1.51, C29 1.51, C17 1.51", "Si127": "H129 1.49, H128 1.49, H130 1.68, C6 1.94", "H130": "Si127 1.68"}, "bader_charges_e": {"C1": -0.09, "Si127": 2.27, "H130": -0.34}, "moments_muB": {"cell": 1.0, "C1": 0.42, "Si127": 0.21, "H130": 0.11}, "gap_eV": {"r²SCAN+rVV10": 1.54, "HSE06-D3(BJ)": 2.11}, "dipole_e_Å": -0.26}, {"state": "the path's end", "is": "a minimum", "energy_eV": -0.4, "lengths_Å": {"H130–C1": 1.11, "Si127–H130": 2.64}, "stiff_vibrations_per_cm": [1307, 1312, 2171, 2187, 2884], "bonded_neighbours_Å": {"C1": "H130 1.11, C29 1.53, C18 1.53, C17 1.53", "Si127": "H129 1.49, H128 1.49, C6 1.96", "H130": "C1 1.11"}, "bader_charges_e": {"C1": 0.0, "Si127": 1.9, "H130": -0.03}, "moments_muB": {"cell": 1.0, "Si127": 0.59}, "gap_eV": {"r²SCAN+rVV10": 1.69, "HSE06-D3(BJ)": 2.32}, "dipole_e_Å": -0.23}]}, "structures": {"about": "Positions in Å of the reacting groups and the atoms that hold them, with the vacuum along +z. The slab is periodic in its plane, so two bonded atoms may be printed a cell apart. The minima and saddles are r²SCAN+rVV10's.", "the path's start": "C1 1.26 0.72 11.58; C6 2.51 2.90 11.75; C17 0.00 1.45 11.21; C18 2.51 1.45 11.22; C29 1.26 -0.72 11.21; Si127 2.45 2.80 13.70; H128 3.76 3.07 14.35; H129 1.51 3.77 14.31; H130 2.01 1.45 14.13", "the saddle": "C1 1.26 0.73 11.62; C6 2.51 2.89 11.73; C17 0.00 1.45 11.21; C18 2.52 1.45 11.18; C29 1.26 -0.72 11.22; Si127 2.29 2.54 13.63; H128 3.55 2.38 14.40; H129 1.47 3.54 14.37; H130 1.48 1.14 13.14", "the path's end": "C1 1.25 0.72 11.68; C6 2.52 2.90 11.75; C17 0.00 1.45 11.19; C18 2.52 1.45 11.21; C29 1.26 -0.73 11.19; Si127 2.51 2.85 13.71; H128 3.76 3.31 14.36; H129 1.41 3.62 14.35; H130 1.25 0.71 12.79"}, "run_times": ["relaxations with the learned potential PET-MAD and D3(BJ) (130 atoms): 75 s on 8 vCPUs (Intel Xeon).", "search for the step's paths with the learned potential PET-MAD and D3(BJ) (130 atoms): 292 s on 16 vCPUs (Intel Xeon).", "single points of a molecule or a capped cluster in HSE06-D3(BJ), ωB97M-V, r²SCAN+rVV10, in a triple-zeta basis, in PySCF, 3 runs (19 atoms): 180 to 191 s each on 8 vCPUs (AMD EPYC).", "CCSD(T) of a molecule or a capped cluster in a triple-zeta basis, with MP2 in a quadruple-zeta one, in PySCF, 3 runs (19 atoms): 560 to 697 s each on 16 vCPUs (AMD EPYC)."]}